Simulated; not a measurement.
{"formula": "K3Th2PuSe6", "space_group": "C2/m", "property": "band gap", "method": {"name": "HSE06, without phonons or spin–orbit coupling", "program": "dft", "known_error": "In our tests HSE06 left no gap in two magnets that are measured to have one of about 1 eV or more."}, "notes": ["The calculation keeps the crystal's symmetry, so it could miss a gap that needs orbitals or charges to order, or atoms to pair.", "The remaining notes are on the crystal's structure and ground state.", "A partly filled 5f shell has several states in r²SCAN, and a calculation can end in one that is up to 0.1 eV per atom above the lowest, with another gap and another ranking of the magnetic orders. In our tests, r²SCAN's volumes for metals with moments on plutonium ran from 6% too small to 10% too large.", "The ground state's moments on plutonium are the spins alone, without the orbital moments that spin–orbit coupling brings. The real moments on plutonium, and their order, may be quite different, and in many such metals they vanish.", "DFT can miss strong correlation in the 5f bands of plutonium, so the real states at the Fermi level may be quite different.", "r²SCAN+rVV10 can give a metal moments that are too large, or that the real one lacks, and can choose the wrong order."], "values": {"band_gap_eV": 0.0}, "structure": {"cell": {"a": 7.399, "b": 12.813, "c": 8.004, "beta": 107.92}, "sites": [["K", "2a", 0, 0, 0], ["K", "4g", 0, 0.335, 0], ["Th", "4h", 0, 0.1668, 0.5], ["Pu", "2d", 0, 0.5, 0.5], ["Se", "4i", 0.2339, 0, 0.7169], ["Se", "8j", 0.2417, 0.3307, 0.7173]], "relaxed_in": "r²SCAN+rVV10", "starting_structure": "a calculated one from the Alexandria database"}, "ground_state": {"method": "r²SCAN+rVV10", "program": "dft", "energy_above_hull_meV_per_atom": 36, "band_gap_eV": 0.0, "band_gap_with_spin_orbit_eV": 0.0, "magnetic_order": "antiferromagnetic"}, "notes_on_the_results": {"notes": ["The remaining notes are on the crystal's structure and ground state.", "Spin–orbit coupling takes the ground state's density of states at the Fermi level from 0.28 to 0.38 per eV per atom."]}, "run_times": {"this_property": ["HSE06 single point with band energies, 2 runs (24 atoms, 12 k-points, bands at 10 k-points, spin-polarised): 2.1 to 2.4 h each on 32 vCPUs (Intel Xeon).", "PBEsol+U single point, 3 runs (24 atoms, 4 k-points, spin-polarised): 40 to 42 s each on 4 vCPUs (Intel Xeon), summing to 2.1 min.", "PBEsol+U search for the lowest filling of the orbitals (24 atoms, 4 k-points, spin-polarised, light settings): 1.7 min on 4 vCPUs (Intel Xeon).", "Together these used 145 vCPU-hours."]}}